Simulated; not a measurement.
{"formula": "MnVO(PO4)", "space_group": "P-1", "property": "phonon spectrum", "method": {"name": "harmonic phonons by finite displacements in r²SCAN+U", "program": "The DFT code for the forces and phonopy 4.13 for the interpolation, with our own scripts for the force constants and sums", "known_error": "In our tests of r²SCAN on magnetic insulators, mostly with a U, the highest optical frequency at Γ, without any longitudinal shift, was typically 1% from the measured one and at worst 35% (17 crystals), and the entropy, which lacks the spins' part, up to 22% too low (4)."}, "notes": ["The force constants are from frozen waves at 8 distinct wavevectors, on a superlattice that is at least 10 Å across.", "The LO–TO splitting is from Born charges and ε∞ found by perturbation theory with PBEsol+U, on the crystal as relaxed in PBEsol+U, with a U of 3.9 eV on Mn and 2.4 eV on V, so the longitudinal modes and the highest frequency are less sure than the rest.", "The optical frequencies at Γ are without the shift of the longitudinal modes.", "The sums over the modes are given whether or not the crystal survives to each temperature, and leave out anharmonicity, thermal expansion and the spins' part.", "An instability between the calculated wavevectors could be missed, as could a weak one to a uniform strain.", "The Debye temperature is that of a Debye spectrum with the same mean frequency, and can lie far from the usual one, which rests on the sound waves.", "The dispersion's lines are in the reciprocal axes of the conventional cell, and run from Γ up to the wave that doubles the primitive cell. A point with * is interpolated, which is least sure for the lowest branches, and can make a real mode imaginary. At ζ = 0 the longitudinal modes have their shift for that direction.", "Wavevectors q are in the reciprocal axes of the conventional cell.", "The remaining notes are on the crystal's structure and ground state.", "In our tests on oxides, the gap in r²SCAN with a U missed measured ones by 0.5 eV on average, and was about as often too wide as too narrow.", "r²SCAN+U can choose the wrong magnetic order, or give one to a crystal that really has none."], "structure": {"cell": {"a": 5.065, "b": 6.433, "c": 6.524, "alpha": 109.55, "beta": 107.04, "gamma": 98.56}, "sites": [["Mn", "2i", 0.1196, 0.244, 0.0317], ["V", "2i", 0.3375, 0.8666, 0.7401], ["P", "2i", 0.3371, 0.3147, 0.61], ["O", "2i", 0.0919, 0.288, 0.3881], ["O", "2i", 0.2255, 0.1664, 0.7262], ["O", "2i", 0.2743, 0.9603, 0.045], ["O", "2i", 0.4093, 0.7583, 0.4464], ["O", "2i", 0.4407, 0.5699, 0.7826]], "relaxed_in": "r²SCAN+U (U = 1.7 eV on Mn and 1 eV on V)", "starting_structure": "a calculated one from the Open Quantum Materials Database"}, "values": {"has_imaginary_modes": false, "highest_frequency_cm-1": 1130, "optical_frequencies_at_gamma_cm-1": [118, 148, 158, 159, 166, 181, 201, 209, 215, 235, 242, 260, 261, 292, 292, 296, 307, 320, 326, 366, 373, 391, 403, 432, 433, 437, 445, 468, 476, 544, 570, 573, 580, 596, 619, 625, 665, 966, 974, 987, 1005, 1007, 1012, 1028, 1038], "highest_longitudinal_frequency_at_gamma_cm-1": 1128, "frequencies_at_zone_boundary_cm-1": {"q = (0, 1/2, 1/2)": [72, 99, 121, 130, 147, 155, 155, 167, 186, 192, 206, 215, 235, 239, 251, 270, 289, 291, 292, 308, 337, 340, 353, 383, 386, 411, 422, 439, 442, 455, 464, 487, 555, 558, 590, 592, 594, 625, 639, 664, 970, 972, 983, 1009, 1014, 1016, 1042, 1109], "q = (0, 1/2, 0)": [84, 89, 106, 130, 131, 159, 167, 171, 188, 204, 211, 222, 233, 238, 252, 258, 264, 297, 301, 313, 333, 333, 353, 385, 400, 414, 426, 439, 444, 453, 457, 474, 562, 567, 577, 592, 613, 628, 635, 660, 969, 970, 987, 994, 1018, 1025, 1042, 1110], "q = (0, 0, 1/2)": [84, 93, 105, 129, 152, 160, 160, 171, 175, 184, 188, 219, 224, 248, 251, 262, 267, 269, 307, 309, 337, 342, 358, 378, 407, 420, 429, 430, 444, 452, 472, 482, 547, 558, 581, 596, 628, 629, 637, 666, 968, 974, 984, 988, 1014, 1022, 1030, 1130], "q = (1/2, 0, 0)": [86, 103, 117, 122, 147, 149, 158, 165, 171, 186, 204, 208, 231, 245, 257, 271, 275, 283, 305, 316, 323, 337, 357, 375, 397, 408, 424, 441, 444, 452, 465, 500, 562, 565, 574, 604, 614, 618, 638, 640, 968, 969, 991, 996, 1017, 1030, 1059, 1080], "q = (1/2, 0, 1/2)": [95, 112, 117, 120, 143, 166, 168, 180, 186, 186, 191, 201, 212, 241, 250, 256, 282, 294, 308, 312, 336, 343, 361, 384, 386, 390, 410, 430, 449, 462, 477, 492, 561, 562, 580, 602, 612, 628, 635, 642, 970, 971, 992, 992, 1011, 1036, 1046, 1094], "q = (1/2, 1/2, 0)": [109, 112, 116, 131, 158, 170, 170, 174, 178, 181, 198, 214, 228, 237, 256, 257, 277, 292, 303, 315, 320, 331, 363, 375, 410, 416, 418, 429, 439, 464, 471, 502, 546, 567, 583, 600, 617, 621, 625, 641, 968, 969, 992, 997, 1008, 1028, 1063, 1092], "q = (1/2, 1/2, 1/2)": [110, 116, 124, 137, 146, 154, 154, 160, 182, 203, 217, 218, 227, 235, 254, 274, 285, 286, 299, 302, 321, 352, 352, 374, 401, 407, 424, 424, 437, 464, 479, 495, 546, 560, 596, 597, 613, 628, 631, 632, 969, 971, 985, 995, 1022, 1025, 1071, 1083]}, "dispersion_cm-1": {"(ζ, 0, 0)": {"ζ = 0": [0, 0, 0, 118, 148, 158, 162, 166, 181, 201, 215, 221, 235, 243, 260, 266, 292, 292, 301, 307, 324, 326, 366, 373, 391, 411, 433, 434, 442, 445, 468, 483, 550, 573, 576, 596, 618, 625, 651, 665, 968, 974, 987, 1007, 1012, 1028, 1037, 1088], "ζ = 1/4*": [43, 58, 109, 133, 138, 145, 158, 175, 186, 195, 207, 216, 223, 237, 262, 267, 273, 287, 304, 314, 317, 349, 360, 381, 388, 410, 427, 430, 445, 452, 463, 494, 552, 571, 574, 600, 617, 622, 643, 654, 967, 972, 985, 1003, 1015, 1031, 1047, 1085], "ζ = 1/2": [86, 103, 117, 122, 147, 149, 158, 165, 171, 186, 204, 208, 231, 245, 257, 271, 275, 283, 305, 316, 323, 337, 357, 375, 397, 408, 424, 441, 444, 452, 465, 500, 562, 565, 574, 604, 614, 618, 638, 640, 968, 969, 991, 996, 1017, 1030, 1059, 1080]}, "(0, ζ, 0)": {"ζ = 0": [0, 0, 0, 118, 157, 158, 163, 166, 181, 201, 211, 215, 235, 245, 260, 263, 292, 292, 307, 310, 325, 326, 371, 373, 391, 424, 433, 436, 444, 445, 468, 479, 556, 572, 573, 596, 609, 625, 629, 665, 966, 974, 987, 1007, 1008, 1028, 1034, 1105], "ζ = 1/4*": [52, 58, 93, 119, 147, 156, 164, 172, 179, 200, 209, 214, 235, 247, 254, 270, 272, 288, 310, 314, 321, 337, 362, 378, 396, 420, 431, 438, 442, 448, 463, 476, 556, 574, 574, 594, 610, 626, 633, 663, 964, 975, 987, 998, 1015, 1026, 1038, 1108], "ζ = 1/2": [84, 89, 106, 130, 131, 159, 167, 171, 188, 204, 211, 222, 233, 238, 252, 258, 264, 297, 301, 313, 333, 333, 353, 385, 400, 414, 426, 439, 444, 453, 457, 474, 562, 567, 577, 592, 613, 628, 635, 660, 969, 970, 987, 994, 1018, 1025, 1042, 1110]}, "(0, 0, ζ)": {"ζ = 0": [0, 0, 0, 118, 150, 158, 166, 173, 181, 201, 209, 215, 235, 243, 260, 273, 292, 292, 296, 307, 326, 340, 373, 377, 391, 404, 432, 433, 445, 453, 468, 482, 549, 570, 573, 596, 614, 625, 656, 665, 967, 974, 987, 1007, 1010, 1013, 1028, 1123], "ζ = 1/4*": [45, 57, 95, 125, 140, 155, 171, 174, 177, 190, 198, 203, 246, 248, 260, 264, 269, 283, 301, 311, 331, 341, 364, 382, 402, 407, 429, 432, 444, 457, 466, 483, 547, 564, 579, 596, 618, 627, 649, 665, 967, 974, 985, 994, 1013, 1022, 1027, 1126], "ζ = 1/2": [84, 93, 105, 129, 152, 160, 160, 171, 175, 184, 188, 219, 224, 248, 251, 262, 267, 269, 307, 309, 337, 342, 358, 378, 407, 420, 429, 430, 444, 452, 472, 482, 547, 558, 581, 596, 628, 629, 637, 666, 968, 974, 984, 988, 1014, 1022, 1030, 1130]}}, "density_of_states": {"bin_width_cm-1": 100, "percent_of_modes": [3, 19, 17, 14, 15, 8, 9, 0, 0, 7, 9, 1]}, "mean_frequency_cm-1": 456, "mean_frequency_by_element_cm-1": {"Mn": 193, "V": 291, "P": 640, "O": 504}, "debye_temperature_of_the_mean_frequency_K": 874, "widest_gap_cm-1": 298, "branch_groups": [{"branches": 32, "range_cm-1": [0, 519], "kinetic_energy_percent": {"O": 57, "Mn": 19, "V": 18}}, {"branches": 8, "range_cm-1": [541, 666], "kinetic_energy_percent": {"O": 78, "P": 17}}, {"branches": 8, "range_cm-1": [964, 1130], "kinetic_energy_percent": {"O": 69, "P": 31}}], "zero_point_energy_meV_per_atom": 84.7, "vibrational_free_energy_meV_per_atom": {"50 K": 85, "100 K": 84, "200 K": 77, "298 K": 63, "600 K": -10, "1000 K": -159}, "vibrational_entropy_J_per_K_mol_atoms": {"50 K": 0.7, "100 K": 3.3, "200 K": 10.0, "298 K": 16.0, "600 K": 29.8, "1000 K": 41.6}, "isochoric_heat_capacity_J_per_K_mol_atoms": {"50 K": 1.9, "100 K": 6.3, "200 K": 13.0, "298 K": 17.0, "600 K": 22.0, "1000 K": 23.8}, "isochoric_specific_heat_at_298_K_J_per_g_K": 0.627, "mean_on_site_force_constant_N_per_m": {"Mn": 152, "V": 309, "P": 976, "O": 314}, "rms_displacement_along_one_axis_at_298_K_Å": {"Mn": 0.083, "V": 0.066, "P": 0.063, "O": 0.082}, "rms_displacement_along_one_axis_at_0_K_Å": {"Mn": 0.044, "V": 0.038, "P": 0.039, "O": 0.055}, "rms_displacement_by_axis_at_298_K_Å": {"Mn": {"a": 0.073, "b": 0.086, "c": 0.088}, "V": {"a": 0.064, "b": 0.07, "c": 0.067}, "P": {"a": 0.066, "b": 0.064, "c": 0.062}, "O": {"a": 0.082, "b": 0.086, "c": 0.08}}}, "ground_state": {"method": "r²SCAN+U", "program": "dft", "energy_above_hull_meV_per_atom": 49, "magnetic_order": "antiferromagnetic"}, "notes_on_the_results": {"notes": ["The zone's boundary is listed only where a wave doubles the cell. The softest mode there has 35% of its kinetic energy on Mn, 31% on O, 23% on V and 11% on P.", "The forces are those of its calculated antiferromagnetic order at 0 K."]}, "run_times": {"this_property": ["r²SCAN+U single point, 217 runs (spin-polarised): from 33 s (32 atoms, 64 k-points) to 6.0 min (64 atoms, 32 k-points) on 16 vCPUs, summing to 10 h.", "PBEsol+U single point, 3 runs (32 atoms, spin-polarised): from 15 s (30 k-points) to 45 s (120 k-points) on 16 vCPUs (Intel Xeon), summing to 85 s.", "PBEsol+U search for the lowest filling of the orbitals (32 atoms, 8 k-points, spin-polarised, light settings): 3.6 min on 4 vCPUs (Intel Xeon).", "PBEsol+U relaxation (32 atoms, 30 k-points, spin-polarised, 6 steps): 39 s on 16 vCPUs (Intel Xeon).", "PBEsol+U single point with band energies, 2 runs (32 atoms, 120 k-points, spin-polarised): 27 s (bands at 77 k-points) and 40 s (bands at 30 k-points) on 16 vCPUs.", "PBEsol+U DFPT permittivity and Born charges with their ground state (32 atoms, 48 k-points, further k-points of its own for the field's response, spin-polarised): 4.6 min on 16 vCPUs (Intel Xeon).", "phonopy, phonon spectrum and thermal properties from given force constants (16 atoms): 29 s on 4 vCPUs (Intel Xeon).", "phonopy, phonon density of states from given force constants (16 atoms): 11 s on 4 vCPUs (Intel Xeon).", "phonopy, phonon dispersion from given force constants (16 atoms): 2 s on 4 vCPUs (Intel Xeon).", "Together these used 162 vCPU-hours."]}}